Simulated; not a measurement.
{"formula": "HfTiB4", "space_group": "P6/mmm", "property": "orbital make-up of the electronic states", "method": {"name": "r²SCAN, with Löwdin's projections of the states", "program": "our DFT code", "known_error": "In our tests on 61 crystals, our DFT code and VASP agreed within 0.05 eV on a centre and 1 point on a share nine times in ten, but another choice of orbitals often changes a share by 10 to 60% of itself, and typically moves a centre by 0.1 eV, or by 0.3 for an early metal's d and 0.7 for a metal's p."}, "notes": ["Our DFT code projects the states on free atoms' orbitals, made orthogonal by Löwdin's method, and our own script averages over energy, so counts and shares are approximate.", "A shell's centre is the mean energy of the middle 80% of its filled states, over all its element's atoms, and its marks are the means around their 10% and 90% points. Its count includes its share of the bonds, so a formally empty shell has one too.", "Energies are from the Fermi level, and states are counted down to −17 eV. A shell may have gaps between its marks, so its centre is a mean and needn't be a level. Weight in a distant band can pull a mark far out, and the centre too.", "Densities of states are of both spins, and are converged to about 5%, except beside narrow peaks and in dips. Those at the Fermi level are averaged over about 0.1 eV, so beside a steep edge they take in its tail.", "The rest of the states lies in shells that aren't named, such as most elements' outer s, or in no orbital, as between the atoms. Most metals' empty p shells aren't projected on, so their neighbours' counts and shares take in part of that weight.", "These states are calculated without spin–orbit coupling, which would split Hf 5d."], "structure": {"cell": {"a": 3.084, "c": 6.704}, "sites": [["Hf", "1a", 0, 0, 0], ["Ti", "1b", 0, 0, 0.5], ["B", "4h", "1/3", "2/3", 0.2625]], "relaxed_in": "r²SCAN", "starting_structure": "a calculated one from the Materials Project"}, "values": {"filled_shells": {"Hf 5d": {"electrons_per_atom": 3.0, "centre_eV": -4.25, "lower_mark_eV": -10.2, "upper_mark_eV": -1.3}, "Ti 3d": {"electrons_per_atom": 2.9, "centre_eV": -3.36, "lower_mark_eV": -8.2, "upper_mark_eV": -1.0}, "B 2p": {"electrons_per_atom": 2.5, "centre_eV": -5.32, "lower_mark_eV": -10.1, "upper_mark_eV": -2.7}}, "states_at_the_fermi_level_per_eV_per_atom": 0.11, "mean_states_per_eV_per_atom_in_ranges_from_the_fermi_level": {"−1.5 to 0 eV": 0.13, "−0.3 to 0 eV": 0.072, "0 to 0.3 eV": 0.15, "0 to 1.5 eV": 0.27}, "shares_at_the_fermi_level_percent": {"Ti 3d": 53, "Hf 5d": 25, "B 2p": 20, "the rest": 2}, "states_at_the_fermi_level_per_eV_per_atom_of_its_element": {"Hf 5d": 0.17, "Ti 3d": 0.36, "B 2p": 0.033}}, "ground_state": {"method": "r²SCAN", "program": "our DFT code", "energy_above_hull_meV_per_atom": 12, "magnetic_order": "none"}, "notes_on_the_results": {"notes": ["Within 1.5 eV of the Fermi level the density of states, per eV and atom and averaged over about 0.1 eV, is highest (0.46) at +1.40 eV. Within 1.5 eV of the Fermi level it is lowest (0.050) at −0.30 eV."]}, "run_times": {"this_property": ["Our DFT code, r²SCAN single point with density of states (6 atoms, 1,014 k-points, 5,760-point k-mesh for the density of states): 12 s on 4 vCPUs (AMD EPYC)."]}}